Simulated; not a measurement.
{"formula": "NaCu3TiTe4", "space_group": "P-43m", "property": "refractive index and optical absorption", "method": {"name": "r²SCAN+rVV10 by independent particles, moved to HSE06's gap, without excitons, local fields, phonons or spin–orbit coupling", "program": "dft", "known_error": "In our tests on 54 crystals with direct gaps over 1.2 eV, it missed the refractive index measured below the gap by 3% on average, while Abbe numbers were about a quarter too high, and absorption near the edge was often only half the measured."}, "notes": ["If p, d or f levels of Te form a band edge, spin–orbit coupling mixes them, which can brighten a weak or forbidden transition, though not one that parity forbids.", "The onsets share the error of HSE06's gap. In our tests on nine compounds of Cu with an early transition metal, HSE06 was usually too wide, by 0.3 eV on average, and in two such oxides of Ag it was within 0.25.", "Coordinates of k are in the reciprocal axes of the conventional cell.", "The remaining notes are on the crystal's structure and ground state.", "r²SCAN+rVV10 puts Cu's and Ag's filled d levels too high, so such a compound's gap is typically 0.6 to 1.1 eV too narrow, and can close."], "caution": "Some of these results are doubtful; see the notes after them.", "values": {"refractive_index_at_long_wavelengths": 2.78, "electronic_permittivity": 7.74, "refractive_index_at_589_nm": 3.36, "abbe_number": null, "onset_of_direct_absorption_at_1_per_μm_eV": 2.35, "onset_above_band_gap_eV": 0.41, "onset_of_direct_absorption_at_10_per_μm_eV": 2.45, "direct_absorption_at_589_nm_per_μm": 0, "efficiency_of_an_ideal_solar_cell_0.5_μm_thick_by_direct_absorption_percent": 13.6}, "structure": {"cell": {"a": 6.218}, "sites": [["Na", "1a", 0, 0, 0], ["Cu", "3c", 0, 0.5, 0.5], ["Ti", "1b", 0.5, 0.5, 0.5], ["Te", "4e", 0.2619, 0.2619, 0.2619]], "relaxed_in": "r²SCAN+rVV10", "starting_structure": "a calculated one from the Open Quantum Materials Database"}, "ground_state": {"method": "r²SCAN+rVV10", "program": "dft", "energy_above_hull_meV_per_atom": 62, "magnetic_order": "none"}, "notes_on_the_results": {"notes": ["Every transition is moved up by 0.56 eV, which makes the least direct gap 2.15 eV, as in HSE06. The band gap in HSE06 is 1.94 eV, and without phonons nothing is absorbed between the two.", "The transition across r²SCAN+rVV10's least direct gap, at a point near k = (0.5, 0.5, 0.17), is forbidden or nearly so: its Kane energy 2|p|²/m is under 0.01 eV. The first transition at that point whose mean Kane energy is 1 eV or more lies 0.56 eV higher.", "Up to 9 eV, the mean ε₂, smoothed by 0.1 eV, has peaks of 13 at 2.8 eV, 8.9 at 3.6 eV, 9.5 at 5.3 eV and 8.2 at 7.4 eV.", "The index rises by 1.0555 from 656 to 486 nm, for an Abbe number of 2.2, which doesn't count, since the crystal absorbs at or near those wavelengths.", "Sunlight (AM1.5G) offers 15.9 mA/cm² above the band gap of 1.94 eV, of which a film 500 nm thick on a mirror, with no reflection at its front, absorbs 9.1 by direct transitions. With only the radiative loss of a perfect absorber with that gap, a film's efficiency would be 13.6%.", "Spin–orbit coupling, which is left out, narrows the band gap by 0.10 eV, but hardly changes the least direct one."]}, "run_times": {"this_property": ["HSE06 single point with band energies (9 atoms, 54 k-points, bands at 2 k-points): 25 s on 16 vCPUs (Intel Xeon).", "r²SCAN+rVV10 single point with independent-particle optics (9 atoms, 5×5×5 k-mesh, 120 bands, k·p interpolation between the k-points): 46 s on 4 vCPUs (Intel Xeon).", "r²SCAN+rVV10 single point with independent-particle optics (9 atoms, 5×5×5 k-mesh, 1 k-point for the optics, 22 empty bands): 32 s on 4 vCPUs (Intel Xeon).", "Together these used 12 vCPU-minutes."]}}